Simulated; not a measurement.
{"formula": "Cs3PtH5", "space_group": "P4/mbm", "property": "electric field gradients and quadrupole couplings", "method": {"name": "r²SCAN", "program": "dft", "known_error": "In our tests on 74 crystals, 83 quadrupole couplings of various elements lay typically 10% from the measured ones, and within 25% four times in five, though small ones can be far off."}, "notes": ["The gradients are for atoms at rest. Vzz is the tensor's principal value of largest size. A coupling is the size of eQVzz/h, for the isotope's tabulated quadrupole moment Q (Stone, IAEA, INDC(NDS)-0833, 2021). A site's number counts its element's sites in the structure's order.", "Spin–orbit coupling is left out, which can move the gradients at and beside Pt. In our tests it moved some heavy elements' by next to nothing, and Bi's in Bi₂Se₃ by over half.", "Our tests had no ²H.", "The remaining notes are on the crystal's structure and ground state.", "The gap in r²SCAN is typically 20 to 30% too narrow, by our tests."], "structure": {"cell": {"a": 8.142, "c": 6.247}, "sites": [["Cs", "2a", 0, 0, 0], ["Cs", "4h", 0.1839, 0.6839, 0.5], ["Pt", "2d", 0, 0.5, 0], ["H", "2b", 0, 0, 0.5], ["H", "8k", 0.3975, 0.8975, 0.1844]], "relaxed_in": "r²SCAN", "starting_structure": "a calculated one from the Materials Project"}, "values": {"sites": {"Cs1": {"Vzz_1e21_V_per_m2": -2.67, "asymmetry": 0.0, "Vzz_axis": "along c (towards a neighbouring H)", "isotope": "133Cs", "quadrupole_coupling_size_MHz": 0.221, "highest_NQR_line_MHz": 0.047}, "Cs2": {"Vzz_1e21_V_per_m2": -4.14, "asymmetry": 0.55, "Vzz_axis": "at right angles to c", "isotope": "133Cs", "quadrupole_coupling_size_MHz": 0.343, "highest_NQR_line_MHz": 0.071}, "Pt": {"Vzz_1e21_V_per_m2": null}, "H1": {"Vzz_1e21_V_per_m2": -0.031, "asymmetry": 0.0, "isotope": "2H", "quadrupole_coupling_size_MHz": 0.0021, "highest_NQR_line_MHz": 0.0016}, "H2": {"Vzz_1e21_V_per_m2": 1.29, "asymmetry": 0.04, "isotope": "2H", "quadrupole_coupling_size_MHz": 0.089, "highest_NQR_line_MHz": 0.068}}}, "ground_state": {"method": "r²SCAN", "program": "dft", "energy_above_hull_meV_per_atom": 3, "magnetic_order": "none"}, "notes_on_the_results": {"notes": ["In 10²¹ V/m², Vzz comes out as +70.9 (asymmetry 0.06) at Pt. That isn't given as a value, since it's what is left of large parts that cancel, on which our codes have disagreed."]}, "run_times": {"this_property": ["r²SCAN single point with electric field gradients (18 atoms, 96 k-points): 12 s on 4 vCPUs (AMD EPYC)."]}}